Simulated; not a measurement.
{"formula": "Fe2ScF9", "space_group": "P-3m1", "property": "relaxed structure and formation energy", "method": {"name": "r²SCAN+U (U = 2.5 eV on Fe)", "program": "dft", "known_error": "On oxides and halides with a U in our tests, it missed measured formation enthalpies by 0.03 eV per atom and volumes by 1% on average. Its competing phases and elements may have used one too. Put on one zero, their energies agreed within 0.13 meV per atom in nine of ten, but about one magnetic run in fifty ended in another state."}, "notes": ["A learned potential took the relaxation's first steps, and DFT finished it. No distortion of lower symmetry was looked for, except any that an order of spins or orbitals brings, so the crystal may be unstable against one.", "The hull is built from a list of measured and predicted phases of these elements, in the same method. Most of those were relaxed by a learned potential and then loosely by DFT, which in a few left the potential's cell as it was.", "The energies of the metals with a U, and of O₂, F₂ and Cl₂, each have a shift that is fitted to measured formation enthalpies.", "In our tests on fluorides of Cr and Co, the method favoured the metal's higher valence by about 0.2 eV per metal atom, which bears on the energy above the hull.", "A label such as F1 counts that element's sites, in the structure's order.", "The formation energy is relative to Fe's fitted energy, hcp Sc (ferromagnetic in r²SCAN, unlike the real metal; the moments lower that metal by about 40 meV per Sc atom) and F₂'s fitted energy.", "Our list of phases has no other structure of this formula, so none was compared.", "In our tests on five chlorides and bromides, the gap in r²SCAN with a U was up to 1.5 eV too narrow. We have tested no fluoride, whose gap may be several eV too narrow.", "r²SCAN+U can choose the wrong magnetic order, or give one to a crystal that really has none."], "structure": {"cell": {"a": 5.535, "c": 6.786}, "sites": [["Fe", "2d", "1/3", "2/3", 0.3394], ["Sc", "1a", 0, 0, 0], ["F", "3f", 0.5, 0, 0.5], ["F", "6i", 0.1702, 0.8298, 0.1729]], "relaxed_in": "r²SCAN+U (U = 2.5 eV on Fe)", "before_relaxation": {"source": "a calculated one, made by putting other elements into a structure from the Materials Project or the Crystallography Open Database and relaxing it with the learned potential PET-OMat", "space_group": "P-3m1", "cell": {"a": 5.548, "c": 6.969}, "sites": [["Fe", "2d", "1/3", "2/3", 0.3383], ["Sc", "1a", 0, 0, 0], ["F", "3f", 0.5, 0, 0.5], ["F", "6i", 0.17, 0.83, 0.1727]]}}, "values": {"formation_energy_eV_per_atom": -3.17, "energy_above_hull_meV_per_atom": 12, "band_gap_eV": 4.38, "gap_is_direct": true, "least_direct_gap_eV": 4.38, "density_g_per_cm3": 3.02, "volume_Å3_per_atom": 15.0, "magnetic_order": "antiferromagnetic", "kind_of_order_is_decided_in_this_method": true, "net_moment_μB_per_formula_unit": 0.0, "dimensions_of_bonding": 3, "is_polar": false, "nearest_neighbours_Å": {"Fe–F": 1.93, "Sc–F": 2.01}, "neighbours": {"Fe": "6 F at 1.93 Å [FeF₆ octahedron]", "Sc": "6 F at 2.01 Å [ScF₆ octahedron]", "F1": "2 Fe at 1.93 Å (180° apart)", "F2": "1 Fe at 1.93 Å and 1 Sc at 2.01 Å (Fe–F–Sc 180°)"}, "shortest_distances_of_other_pairs_Å": {"Fe–Fe": 3.87, "Fe–Sc": 3.94}, "lowest_mixture_of_other_formulas": [{"formula": "FeF3", "space_group": "R-3c", "share_of_atoms": 0.667, "formation_energy_eV_per_atom": -2.638, "structure_is_from": "the Materials Project"}, {"formula": "ScF3", "space_group": "Pm-3m", "share_of_atoms": 0.333, "formation_energy_eV_per_atom": -4.272, "structure_is_from": "the Materials Project"}], "energy_above_that_mixture_meV_per_atom": 12}, "notes_on_the_results": {"notes": ["Through its 6 F, Fe shares corners with 3 Fe (Fe–F–Fe 180°) and 3 Sc. Through its 6 F, Sc shares corners with 6 Fe.", "Occupations of the d shells' natural orbitals, out of 1 for each spin, with U = 2.5 eV on Fe: Fe, majority 0.99 × 5 and minority 0.19 × 2, 0.08 × 3.", "The band gap is direct, at A. The conduction bands are as low at Γ, to within 0.01 eV."]}, "run_times": {"relaxation_and_ground_state": ["r²SCAN+U single point, 8 runs (spin-polarised): from 7 s (12 atoms, 4×4×4 k-mesh, light settings) to 27 s (12 atoms, 288 k-points) on 4 vCPUs (AMD EPYC), summing to 2.1 min.", "r²SCAN+U single point, 4 runs (24 atoms, 32 k-points, spin-polarised, light settings): 8 to 11 s each on 16 vCPUs (AMD EPYC), summing to 38 s.", "r²SCAN+U relaxation, 2 runs (12 atoms, 4×4×4 k-mesh, spin-polarised, 4 steps): 14 to 25 s each on 4 vCPUs (AMD EPYC).", "r²SCAN+U single point (12 atoms, 4×4×4 k-mesh, light settings): 6 s on 4 vCPUs (AMD EPYC).", "r²SCAN+U single point with band energies, 2 runs (12 atoms, 288 k-points, spin-polarised): 9 s (bands at 7 k-points) and 15 s (bands at 38 k-points) on 16 vCPUs (AMD EPYC).", "Together these used 28 vCPU-minutes."]}}